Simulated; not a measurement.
{"formula": "ZrV2O7", "space_group": "Pa-3", "property": "core-level binding energy in X-ray photoemission", "of": {"line": "O 1s"}, "method": {"name": "HSE06 without the valence electrons' spin–orbit coupling, with a core electron taken out of one atom in a supercell of 40 atoms, and the valence electrons relaxed (ΔSCF)", "program": "dft", "known_error": "In our tests without moments, this calculation in HSE06 missed 25 measured lines of B to Ti by 0.45 eV on average, mostly on the low side."}, "notes": ["The hole leaves the supercell charged. The DFT code adds 0.59 eV for its periodic images, with the electrons' permittivity of 3.9 that it gives in r²SCAN.", "Counted from the valence band's top, an energy tells as much of that top as of the atom's charge, and a spectrum that is counted from the Fermi level would lie higher.", "The sites of O are numbered as the structure lists them, and a value without a site is the mean over its atoms.", "The energies are the calculation's own, with no measured line to set their scale. In the supercell, the DFT code's search for a lower state of the electrons was off. Satellites, vibrations and surfaces are left out.", "The remaining notes are on the crystal's structure and ground state.", "In our tests on thirteen oxides of pentavalent V, the gap in r²SCAN was from 13% narrower than the measured one to 30% wider, and more often wider."], "values": {"binding_energy_from_the_valence_band_top_eV": 526.36, "binding_energy_from_the_valence_band_top_by_site_eV": {"O1": 526.79, "O2": 526.29}, "counted_from": "the valence band's top"}, "structure": {"cell": {"a": 8.914}, "sites": [["Zr", "4a", 0, 0, 0], ["V", "8c", 0.3858, 0.3858, 0.3858], ["O", "4b", 0.5, 0.5, 0.5], ["O", "24d", 0.0635, 0.7051, 0.4082]], "relaxed_in": "r²SCAN", "starting_structure": "a calculated one from the Materials Project"}, "ground_state": {"method": "r²SCAN", "program": "dft", "energy_above_hull_meV_per_atom": 0, "magnetic_order": "none"}, "notes_on_the_results": {"notes": ["The same calculation in plain r²SCAN gives a mean of 527.74 eV. Part of that difference is the core's own, and alike in all of the element's crystals."]}, "run_times": {"this_property": ["HSE06 single point (40 atoms, 2×2×2 k-mesh): 4.3 min on 16 vCPUs (Intel Xeon).", "r²SCAN DFPT permittivity and Born charges with their ground state (40 atoms, 32 k-points): 4.4 min on 16 vCPUs (Intel Xeon).", "pydefect, image-charge correction: 2 s on 4 vCPUs (Intel Xeon).", "HSE06 ΔSCF core-level binding energy from a ground state and a spin-polarised core-hole run (40 atoms, 2×2×2 k-mesh): 4.8 min on 16 vCPUs (AMD EPYC).", "HSE06 ΔSCF core-level binding energy from a ground state and a spin-polarised core-hole run (40 atoms, 2×2×2 k-mesh): 5.5 min on 32 vCPUs (AMD EPYC).", "r²SCAN single point (40 atoms, 2×2×2 k-mesh): 10 s on 4 vCPUs (AMD EPYC).", "r²SCAN ΔSCF core-level binding energy from a ground state and a spin-polarised core-hole run, 2 runs (40 atoms, 2×2×2 k-mesh): 29 to 48 s each on 16 vCPUs.", "Together these used 6.9 vCPU-hours."]}}